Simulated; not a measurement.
{"formula": "CaSi2O5", "space_group": "P-1", "property": "lattice thermal conductivity", "of": {"temperature_K": 300}, "method": {"name": "the phonons' Boltzmann equation with three-phonon, four-phonon and isotope scattering, and wave-like tunnelling between branches, on forces from r²SCAN", "program": "The DFT code, phono3py 4.13 and FourPhonon 1.3, with our own scripts for the force constants", "known_error": "In our test of r²SCAN near 300 K on 44 crystals that are bonded in three dimensions, it lay typically 13% above single crystals' measured values and 50% above polycrystals', and one in ten was off by a factor of 2."}, "notes": ["The conductivity is a mean over directions, for the perfect lattice as it is at 0 K, whether or not that survives to this temperature.", "The force constants were fitted to the forces in 142 randomly displaced supercells, with Born charges found by perturbation theory with r²SCAN.", "The strongest bonds set the cubic forces' share, which says little of a loosely held atom.", "The carriers' medians are weighted by the heat that each mode carries, and that of the free path needn't be the product of the other two. These medians follow whichever modes still carry the heat, so more scattering can raise them.", "The carriers' speed along a direction is only its part that way, and the figures that name no direction are of the mean.", "Branches are counted from the lowest at each wavevector.", "The phonons' mesh has 175 wavevectors, and a listed mode's share of the heat is that of all its equivalent wavevectors together. The modes nearest Γ also stand for the longer waves that the mesh misses, so their shares, and those of the lowest frequencies, depend on the mesh.", "Tunnelling between branches is in the conductivity, and is left out of the shares of the heat and of the medians. Tunnelling isn't calculated again for any figure in grains, with one isotope or without four-phonon scattering.", "The grains' walls are taken to scatter every phonon.", "Wavevectors q are in the reciprocal axes of the conventional cell.", "The remaining notes are on the crystal's structure and ground state.", "The measured crystal that matches it was made under high pressure, and may be only metastable at normal pressure.", "The gap in r²SCAN is typically 20 to 30% too narrow, by our tests."], "values": {"conductivity_W_per_m_K": 6.7, "conductivity_by_axis_W_per_m_K": {"a": 4.8, "b": 8.8, "c": 6.7}, "principal_conductivities_W_per_m_K": [4.2, 7.1, 8.8], "isotopically_pure_conductivity_W_per_m_K": 6.8, "conductivity_in_100_nm_grains_W_per_m_K": 4.8, "lattice_thermal_diffusivity_mm2_per_s": 2.6, "isochoric_heat_capacity_MJ_per_m3_K": 2.56, "heat_carriers": {"median_free_path_nm": 38, "median_speed_km_per_s": 4.7, "median_lifetime_ps": 6.9, "percent_of_heat_capacity_that_carries_half_the_heat": 0.55}, "heat_carriers_along_the_best_direction": {"median_speed_km_per_s": 4.2, "median_lifetime_ps": 7.1, "percent_of_heat_capacity_that_carries_half_the_heat": 0.28}, "heat_carriers_along_the_worst_direction": {"median_speed_km_per_s": 2.5, "median_lifetime_ps": 5.0, "percent_of_heat_capacity_that_carries_half_the_heat": 0.57}, "frequency_below_which_heat_is_carried_cm-1": {"50%": 92, "90%": 290}, "percent_of_heat_by_frequency_cm-1": {"0 to 50": 9, "50 to 100": 46, "100 to 150": 22, "150 to 200": 6, "200 to 250": 4, "250 to 300": 3, "300 to 350": 2, "350 to 400": 1, "400 to 450": 1, "over 450": 5}, "percent_of_heat_by_branch": {"1": 20, "2": 31, "3": 23, "4": 2, "5": 1, "6": 1, "7 to 96": 22}, "modes_that_carry_the_most_heat": [{"branch": 2, "at": "q = (0, 0, 1/5)", "equivalent_wavevectors": 2, "frequency_cm-1": 54, "speed_km_per_s": 5.8, "lifetime_ps": 29, "percent_of_heat": 4.5}, {"branch": 3, "at": "q = (0, 1/5, 0)", "equivalent_wavevectors": 2, "frequency_cm-1": 92, "speed_km_per_s": 8.7, "lifetime_ps": 12, "percent_of_heat": 4.3}, {"branch": 3, "at": "q = (0, 1/5, 1/5)", "equivalent_wavevectors": 2, "frequency_cm-1": 104, "speed_km_per_s": 8.1, "lifetime_ps": 12, "percent_of_heat": 3.6}, {"branch": 2, "at": "q = (1/7, 0, 0)", "equivalent_wavevectors": 2, "frequency_cm-1": 40, "speed_km_per_s": 5.8, "lifetime_ps": 31, "percent_of_heat": 3.5}, {"branch": 2, "at": "q = (0, 1/5, 0)", "equivalent_wavevectors": 2, "frequency_cm-1": 56, "speed_km_per_s": 5.9, "lifetime_ps": 20, "percent_of_heat": 3.3}, {"branch": 3, "at": "q = (0, 0, 1/5)", "equivalent_wavevectors": 2, "frequency_cm-1": 86, "speed_km_per_s": 8.6, "lifetime_ps": 9.2, "percent_of_heat": 3.1}, {"branch": 1, "at": "q = (0, 1/5, 0)", "equivalent_wavevectors": 2, "frequency_cm-1": 49, "speed_km_per_s": 5.1, "lifetime_ps": 25, "percent_of_heat": 3.0}, {"branch": 3, "at": "q = (1/7, 0, 0)", "equivalent_wavevectors": 2, "frequency_cm-1": 53, "speed_km_per_s": 7.4, "lifetime_ps": 12, "percent_of_heat": 2.2}], "heat_capacity_weighted_anharmonic_linewidth_percent_of_frequency": 1.3, "cubic_forces_at_classical_thermal_displacements_percent_of_harmonic": 12, "four_phonon_percent_of_heat_carrying_phonons_scattering": 5, "tunnelling_percent_of_conductivity": 11}, "structure": {"cell": {"a": 6.52, "b": 7.243, "c": 7.55, "alpha": 69.52, "beta": 81.62, "gamma": 84.79}, "sites": [["Ca", "2i", 0.113, 0.5291, 0.2134], ["Ca", "2i", 0.318, 0.9587, 0.3202], ["Si", "1a", 0, 0, 0], ["Si", "1h", 0.5, 0.5, 0.5], ["Si", "2i", 0.1581, 0.1841, 0.5785], ["Si", "2i", 0.3, 0.7468, 0.778], ["Si", "2i", 0.3739, 0.3015, 0.93], ["O", "2i", 0.025, 0.8477, 0.2417], ["O", "2i", 0.0696, 0.199, 0.387], ["O", "2i", 0.1204, 0.8054, 0.9339], ["O", "2i", 0.2167, 0.496, 0.9002], ["O", "2i", 0.2496, 0.3998, 0.5386], ["O", "2i", 0.2537, 0.1002, 0.9853], ["O", "2i", 0.3263, 0.9985, 0.6338], ["O", "2i", 0.3846, 0.6893, 0.5809], ["O", "2i", 0.4499, 0.6573, 0.2554], ["O", "2i", 0.4779, 0.2761, 0.1231]], "relaxed_in": "r²SCAN", "starting_structure": "a measured one from the Crystallography Open Database"}, "ground_state": {"method": "r²SCAN", "program": "dft", "energy_above_hull_meV_per_atom": 62, "magnetic_order": "none"}, "notes_on_the_results": {"notes": ["The direction of the lowest principal value lies 25° from a.", "The conductivity would be 5% higher without four-phonon scattering, and unchanged in the relaxation-time approximation.", "Our own correction for the longest sound waves, which phono3py's mesh samples poorly, gives 18% of the conductivity.", "A separate calculation of its harmonic spectrum, by frozen waves, found no imaginary mode at its own wavevectors."]}, "run_times": {"this_property": ["Drawing of randomly displaced supercells: 9 s on 4 vCPUs (Intel Xeon).", "r²SCAN single point, 105 runs: from 10 s (96 atoms, 2 k-points) to 5.3 min (160 atoms, 2×2×2 k-mesh) on 4 vCPUs, summing to 85 min.", "r²SCAN single point, 38 runs: from 7 s (96 atoms, 4 k-points) to 38 s (128 atoms, 4 k-points) on 16 vCPUs, summing to 9.9 min.", "r²SCAN single point, 3 runs (160 atoms, 4 k-points): 3 s each on one H100 GPU, summing to 8 s.", "r²SCAN DFPT permittivity and Born charges with their ground state (32 atoms, 36 k-points, 36-point k-mesh for the density and further k-points of its own for the field's response): 56 s on 16 vCPUs (Intel Xeon).", "phono3py and FourPhonon, phonon Boltzmann transport with three-phonon scattering and randomly sampled four-phonon processes, after a fit of force constants to given forces (32 atoms, 175 three-phonon q-points): 20 min on 32 vCPUs (AMD EPYC).", "Together these used 19 vCPU-hours and 8 s of an H100."]}}